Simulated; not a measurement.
{"formula": "Sr3ZnON2", "space_group": "P4/mmm", "property": "large polarons", "method": {"name": "r²SCAN, by Fröhlich's model and Feynman's solution of it, from the band masses, the Born charges and the vibrations at Γ", "program": "dft", "known_error": "In our tests on six simple semiconductors and halides, the electrons' coupling lay within 20% of the value that follows from measurements in five (listed by Devreese, arXiv:cond-mat/0004497) and was half of it in CuCl (whose measured phonon we took from memory), and holes, edges of d or f bands and compounds of Pb, Bi or Po weren't tested."}, "notes": ["Masses are in electron masses, at the polar phonons' energy from each band edge, and α is the Fröhlich coupling. The model leaves out short-range forces, which can trap a carrier whatever its α.", "The remaining notes are on the crystal's structure and ground state.", "The gap in r²SCAN is typically 20 to 30% too narrow, by our tests."], "caution": "Some of these results are doubtful; see the notes after them.", "values": {"electron_frohlich_coupling": null, "electron_polaron_binding_meV": null, "electron_polaron_mass_m_e": null, "hole_frohlich_coupling": 2.39, "hole_polaron_binding_meV": 114, "hole_polaron_mass_m_e": 1.6, "mean_longitudinal_polar_phonon_meV": 46}, "structure": {"cell": {"a": 3.802, "c": 8.908}, "sites": [["Sr", "1a", 0, 0, 0], ["Sr", "2h", 0.5, 0.5, 0.2751], ["Zn", "1b", 0, 0, 0.5], ["O", "1c", 0.5, 0.5, 0], ["N", "2g", 0, 0, 0.2952]], "relaxed_in": "r²SCAN", "starting_structure": "a calculated one, made by putting other elements into a structure from the Materials Project or the Crystallography Open Database and relaxing it with the learned potential PET-OMat"}, "ground_state": {"method": "r²SCAN", "program": "dft", "energy_above_hull_meV_per_atom": 10, "magnetic_order": "none"}, "notes_on_the_results": {"notes": ["ε∞ is 4.99 and ε₀ is 17.4, and 1/ε∞ − 1/ε₀, as a mean over directions, is 0.144. The longitudinal polar modes that screen most lie between 25 and 86 meV. One mean stands for them only roughly.", "Electrons, at A: the conductivity mass is 0.64, and α uses ⟨√m⟩² = 0.70, over 2 bands. Summed over the polar modes, α is 2.17, and with a mean phonon of 45 meV the length √(ħ/2mω) is 11.0 Å. The polaron is bound by 102 meV, and its mass is 1.1. With the band's anisotropy, the coupling is taken to add to the polaron's mass as α = 2.53 would in a round band. The bands' mixing, which is left out, would make the polaron heavier. By direction and band, the masses run from about 0.34 to 3.2 or more, so one mass stands for them only roughly. None of these numbers for the electrons counts as a value, since in r²SCAN another valley at R, or a flat stretch of the band, lies within 0.05 eV of their edge, and the model leaves that out.", "Holes, at Z: the conductivity mass is 0.90, and α uses ⟨√m⟩² = 0.92, over 2 bands. Summed over the polar modes, α is 2.39, and with a mean phonon of 46 meV the length √(ħ/2mω) is 9.5 Å. The polaron is bound by 114 meV, and its mass is 1.6. With the band's anisotropy, the coupling is taken to add to the polaron's mass as α = 2.74 would in a round band. The bands' mixing, which is left out, would make the polaron heavier. By direction and band, the masses run from about 0.34 to 2.6 or more, so one mass stands for them only roughly.", "With so narrow a calculated gap, ε∞ and a light band's mass can be far off, and the polarons' values with them."]}, "run_times": {"this_property": ["r²SCAN DFPT Γ-point phonons, permittivity and Born charges with their ground state (7 atoms, 192 k-points, further k-points of its own for the field's response): 22 s on 16 vCPUs (AMD EPYC).", "r²SCAN single point with band energies, 5 runs (7 atoms, 72 k-points): from 6 s (bands at 7 k-points) to 10 s (bands at 49 k-points) on 4 vCPUs (AMD EPYC), summing to 36 s.", "Together these used 8.3 vCPU-minutes."]}}